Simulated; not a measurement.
{"formula": "Zr3Pd2Cu", "space_group": "P4/mmm", "property": "electric field gradients and quadrupole couplings", "method": {"name": "r²SCAN", "program": "our DFT code", "known_error": "In our tests on 74 crystals, 83 quadrupole couplings of various elements lay typically 10% from the measured ones, and within 25% four times in five, though small ones can be far off."}, "notes": ["The gradients are for atoms at rest. Vzz is the tensor's principal value of largest size. A coupling is the size of eQVzz/h, for the isotope's tabulated quadrupole moment Q (Stone, IAEA, INDC(NDS)-0833, 2021). A site's number counts its element's sites in the structure's order.", "The gradient at Pd is what is left of large parts that cancel. In our repeats of gradients over 0.3 × 10²¹ V/m² that passed our other checks, our DFT code's and VASP's sizes differed by over a quarter at 3 of 36 sites of Pd and 12 of 55 of Pt."], "caution": "Some of these results are doubtful; see the notes after them.", "values": {"sites": {"Zr1": {"Vzz_1e21_V_per_m2": 0.91, "asymmetry": 0.0, "isotope": "91Zr", "quadrupole_coupling_size_MHz": 3.88, "highest_NQR_line_MHz": 1.16}, "Zr2": {"Vzz_1e21_V_per_m2": 1.41, "asymmetry": 0.0, "isotope": "91Zr", "quadrupole_coupling_size_MHz": 5.99, "highest_NQR_line_MHz": 1.8}, "Pd": {"Vzz_1e21_V_per_m2": -3.98, "asymmetry": 0.0, "isotope": "105Pd", "quadrupole_coupling_size_MHz": 63.5, "highest_NQR_line_MHz": 19.1}, "Cu": {"Vzz_1e21_V_per_m2": 1.62, "asymmetry": 0.0, "Vzz_axis": "along c (towards a neighbouring Pd)", "isotope": "63Cu", "quadrupole_coupling_size_MHz": 8.59, "highest_NQR_line_MHz": 4.3}}}, "structure": {"cell": {"a": 3.397, "c": 9.412}, "sites": [["Zr", "1a", 0, 0, 0], ["Zr", "2g", 0, 0, 0.3394], ["Pd", "2h", 0.5, 0.5, 0.1691], ["Cu", "1d", 0.5, 0.5, 0.5]], "relaxed_in": "r²SCAN", "starting_structure": "a calculated one from the Alexandria database"}, "ground_state": {"method": "r²SCAN", "program": "our DFT code", "energy_above_hull_meV_per_atom": 85, "magnetic_order": "none"}, "notes_on_the_results": {"notes": ["By Löwdin's projections, Cu's d orbitals hold 9.66 electrons, and dxy + dx²−y² − (dxz + dyz)/2 − dz² is −0.01, with z along the axis of Vzz. These counts move charge from anions to cations, so they compare only between sites with like neighbours, and to about 0.03 electron. A positive imbalance makes Vzz more positive, but uneven p orbitals, which aren't counted, often outweigh it.", "At Zr1, Zr2 and Pd, a coarser mesh of k-points may change the gradient by up to a quarter, or by 0.04 × 10²¹ V/m² where it is small."]}, "run_times": {"this_property": ["Our DFT code, r²SCAN single point with electric field gradients (6 atoms, 3,468 k-points): 13 s on 16 vCPUs (AMD EPYC).", "Our DFT code, r²SCAN single point with electric field gradients (6 atoms, 1,690 k-points): 21 s on 4 vCPUs (AMD EPYC).", "Our DFT code, r²SCAN single point (6 atoms, 800 k-points): 19 s on 4 vCPUs (AMD EPYC).", "Together these used 6.1 vCPU-minutes."]}}